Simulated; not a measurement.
{"formula": "NbNiP", "space_group": "Pnma", "property": "dilute substitutional solute", "of": {"solute": "Mn"}, "method": {"name": "r²SCAN supercell, relaxed in a fixed cell and corrected for its strain", "program": "dft", "known_error": "In pure non-magnetic metals, plain r²SCAN missed 22 measured heats of solution by 0.13 eV on average and up to 0.5, 32 changes of volume by 0.6 Å³ and up to 3.8, with transition metals' the worst, and 18 bindings with a vacancy by 0.07 eV and up to 0.2, and all three heats at saturation were 0.3 to 0.7 eV too high; no compound was checked."}, "notes": ["One atom of Mn took the place of one of Nb or Ni or P in a supercell of 48 atoms that repeats every 9.3 Å, and the atoms were relaxed in the fixed cell. Each of three unlike sites was calculated."], "structure": {"cell": {"a": 6.115, "b": 3.577, "c": 7.057}, "sites": [["Nb", "4c", 0.0209, 0.25, 0.1667], ["Ni", "4c", 0.1508, 0.25, 0.5684], ["P", "4c", 0.2842, 0.25, 0.8791]], "relaxed_in": "r²SCAN", "starting_structure": "a calculated one from the Materials Project"}, "values": {"replaces": "Nb", "heat_of_solution_from_its_element_eV": -0.52, "chemical_potential_of_the_replaced_atom_for_that_heat_from_its_element_eV": -1.64, "heat_of_solution_at_saturation_eV": 0.3, "change_of_volume_Å3_per_solute_atom": -1.8, "solute_moment_μB": 3.6}, "ground_state": {"method": "r²SCAN", "program": "dft", "energy_above_hull_meV_per_atom": 0, "magnetic_order": "none"}, "notes_on_the_results": {"notes": ["Its heat of solution on Nb is −0.52 eV, counted from antiferromagnetic δ-Mn (space group Im-3m, lower in r²SCAN than its usual form), so dissolving it gives off heat. That is for the growth of the host that favours the solute most, with a chemical potential, counted from the element at 0 K, of −1.64 eV for Nb, in equilibrium with solid NbP from the Materials Project and solid Nb₂Ni₁₂P₇ (structure by analogy). The heat would be 0.00 eV on Ni and 1.46 eV on P, in the growth that favours each. So those differences needn't be site preferences. The Mn prefers the site of Nb to that of Ni by 0.52 eV where the host is grown poorest in Nb, the site of Ni to that of Nb by 0.02 eV where it is poorest in Ni, and the site of Nb to that of Ni by 0.38 eV where it is poorest in P. At saturation the heat on Nb is 0.30 eV, with chemical potentials, counted from the elements at 0 K, of −0.36 eV for Mn and −1.18 eV for Nb, in equilibrium with solid MnNiP from the Materials Project. The higher the heat at saturation, the less dissolves.", "With the Mn on Nb, relaxing moves the nearest atoms: 5 P by 0.03 Å inwards on average; 6 Ni by 0.03 Å inwards on average; 2 Nb by under 0.01 Å. The Mn ends 0.03 Å off the site, and as nearest neighbours has 5 P at 2.56 to 2.59 Å, 6 Ni at 2.75 to 2.88 Å and 2 Nb at 2.98 Å. By the cell's stress and the host's bulk modulus, each atom of Mn would shrink the crystal by 1.8 Å³, or 14% of a mean atom's volume. The Mn has a moment of 3.60 μB. A real solute's may fluctuate or be screened, which this calculation can't show, and its size and heat depend on it. The cell has a net moment of 3.08 μB, along the solute's.", "On Ni the Mn would change the volume by +1.5 Å³, has a moment of 2.12 μB, and has 4 P at 2.26 to 2.38 Å and 2 Ni at 2.70 Å. On P it would change the volume by +4.6 Å³, has a moment of 3.30 μB, and has 4 Ni at 2.38 to 2.45 Å and 5 Nb at 2.61 to 2.66 Å.", "No site between the atoms was calculated. Each cell was relaxed again after the Mn had been pushed 0.3 Å off its place, so that no symmetry could hold it. That gained no more than 0.02 eV. A lower form may still have been missed. Zero-point motion and the entropy of vibrations are left out."]}, "run_times": {"this_property": ["Choice of a supercell: 2 s on 16 vCPUs (AMD EPYC).", "r²SCAN single point, 9 runs: from 8 s (12 atoms, 864 k-points) to 4.6 min (48 atoms, 6×6×6 k-mesh, spin-polarised) on 16 vCPUs (AMD EPYC), summing to 15 min.", "r²SCAN relaxation in a fixed cell, 12 runs (48 atoms, 3×3×3 k-mesh): from 28 s (4 steps) to 2.3 min (spin-polarised, 6 steps) on 16 vCPUs (AMD EPYC), summing to 13 min.", "Together these used 7.5 vCPU-hours.", "Its runs, timed or not, include those on the perfect crystal, but not any shared ones behind its elements' energies and its competing phases."]}}